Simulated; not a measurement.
{"formula": "Si2TeSe3", "space_group": "Cm", "property": "relaxed structure and formation energy", "method": {"name": "r²SCAN+rVV10", "program": "dft", "known_error": "On crystals of molecules or chains in our tests, it missed measured formation enthalpies by 0.07 eV per atom and volumes by 3% on average. Its competing phases and elements may have used one too. Put on one zero, their energies agreed within 0.13 meV per atom in nine of ten, but about one magnetic run in fifty ended in another state."}, "notes": ["A learned potential took the relaxation's first steps, and DFT finished it. No distortion of lower symmetry was looked for, except any that an order of spins or orbitals brings, so the crystal may be unstable against one.", "The values with spin–orbit coupling rest on a further run, with no atom moved. All the others leave it out.", "The hull is built from a list of measured and predicted phases of these elements, in the same method. Most of those were relaxed by a learned potential and then loosely by DFT, which in a few left the potential's cell as it was.", "A label such as Se1 counts that element's sites, in the structure's order.", "The formation energy is relative to diamond Si, trigonal Te and trigonal Se.", "Our list of phases has no other structure of this formula, so none was compared.", "The gap in r²SCAN+rVV10 is typically 20 to 30% too narrow, by our tests."], "values": {"formation_energy_eV_per_atom": -0.368, "energy_above_hull_meV_per_atom": 31, "cohesive_energy_eV_per_atom": 3.74, "band_gap_eV": 1.49, "gap_is_direct": false, "least_direct_gap_eV": 1.64, "density_g_per_cm3": 3.88, "volume_Å3_per_atom": 30.03, "magnetic_order": "none", "formation_energy_with_spin_orbit_eV_per_atom": -0.365, "band_gap_with_spin_orbit_eV": 1.5, "least_direct_gap_with_spin_orbit_eV": 1.65, "dimensions_of_bonding": 1, "is_polar": true, "nearest_neighbours_Å": {"Si–Se": 2.29, "Si–Te": 2.5}, "neighbours": {"Si": "3 Se (2 at 2.29 and 1 at 2.30 Å) and 1 Te at 2.50 Å [SiSe₃Te tetrahedron, angles 100 to 118°]", "Te": "2 Si at 2.50 Å (75° apart)", "Se1": "2 Si at 2.29 Å (80° apart)", "Se2": "2 Si at 2.30 Å (83° apart)", "Se3": "2 Si at 2.29 Å (80° apart)"}, "shortest_distances_of_other_pairs_Å": {"Si–Si": 2.94}, "lowest_mixture_of_other_formulas": [{"formula": "SiSe2", "space_group": "P2_1/c", "share_of_atoms": 0.75, "formation_energy_eV_per_atom": -0.504, "structure_is_by_analogy": true}, {"formula": "SiTe2", "space_group": "P2_1/c", "share_of_atoms": 0.25, "formation_energy_eV_per_atom": -0.082, "structure_is_by_analogy": true}], "energy_above_that_mixture_meV_per_atom": 31}, "structure": {"cell": {"a": 11.356, "b": 5.985, "c": 6.254, "beta": 122.02}, "sites": [["Si", "4b", 0, 0.2455, 0], ["Te", "2a", 0.3642, 0, 0.6309], ["Se", "2a", 0.1269, 0, 0.9208], ["Se", "2a", 0.6197, 0, 0.3191], ["Se", "2a", 0.88, 0, 0.0957]], "relaxed_in": "r²SCAN+rVV10", "before_relaxation": {"source": "a calculated one from the Open Quantum Materials Database", "space_group": "Cm", "cell": {"a": 12.333, "b": 6.061, "c": 6.303, "beta": 119.71}, "sites": [["Si", "4b", 0, 0.2456, 0], ["Te", "2a", 0.3718, 0, 0.6448], ["Se", "2a", 0.1201, 0, 0.9241], ["Se", "2a", 0.6118, 0, 0.3063], ["Se", "2a", 0.8892, 0, 0.101]]}}, "notes_on_the_results": {"notes": ["Through its 1 Te and 3 Se, Si shares edges with 2 Si.", "The strongest bonds, judged by their lengths, form chains, and the shortest contact between those is Te–Se at 3.78 Å.", "The SiSe₂ in the mixture lies 15 meV per atom below a measured form, which is in space group Ibam (COD 2107125).", "No moments survive from a start with parallel spins.", "The band gap is indirect, from a point near k = (0.6, 0, −0.63) to the zone-boundary point k = (1, 0, 0). The least direct gap lies at the zone-boundary point k = (1, 0, 0). Here k is in the reciprocal axes of the conventional cell."]}, "run_times": {"relaxation_and_ground_state": ["The learned potential PET-MAD, first guess at the structure, which DFT may not use (6 atoms): 15 s on 4 vCPUs (AMD EPYC).", "r²SCAN+rVV10 single point, 2 runs (6 atoms): 8 s (32 k-points) and 11 s (48 k-points, spin-polarised) on 4 vCPUs (AMD EPYC).", "r²SCAN+rVV10 relaxation, 2 runs (6 atoms, 48 k-points): 9 s (2 steps) and 24 s (9 steps) on 4 vCPUs (AMD EPYC).", "r²SCAN+rVV10 relaxation (6 atoms, 240 k-points, 6 steps): 14 s on 16 vCPUs (AMD EPYC).", "r²SCAN+rVV10 single point with band energies, 2 runs (6 atoms, 48 k-points): 8 s (bands at 15 k-points) and 16 s (bands at 116 k-points) on 4 vCPUs (AMD EPYC).", "r²SCAN+rVV10+SOC single point with band energies (6 atoms, 32 k-points, bands at 12 k-points): 8 s on 16 vCPUs (AMD EPYC).", "Together these used 12 vCPU-minutes."]}}